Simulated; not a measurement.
{"formula": "MoFe2P12", "space_group": "Pbcn", "property": "point defect", "of": {"defect": "O on P's site", "site": ["P", "8d", 0.0872, 0.4381, 0.3559]}, "method": {"name": "r²SCAN supercell at one k-point, searched from several starting structures in PBEsol, corrected for its size, and set against HSE06's band edges", "program": "VASP 6.6.1, with our DFT code for the band edges and the permittivity, and pydefect 0.10.1 for the correction"}, "notes": ["O₂ is taken as no richer than at 1000 K and 1 bar, and all else is at 0 K.", "The remaining notes are on the crystal's structure and ground state.", "r²SCAN puts the magnetic metals Cr, Fe and Co too low in energy beside many of their compounds, so one that has been made can seem unstable, most of all where that element is among its competing phases."], "caution": "The crystal's structure or ground state is in some doubt; see the notes after the results.", "values": {"host_band_gap_eV": 0.64, "stable_charges": [1, 0], "transition_levels": [{"charges": "+1/0", "above_valence_band_eV": 0.56, "below_conduction_band_eV": 0.08}], "formation_energy_with_fermi_level_at_valence_band_top_eV": {"+1": 1.69, "0": 2.25, "-1": 3.13}, "formation_energy_with_fermi_level_in_mid_gap_eV": 2.01, "growth_for_these_energies": {"favours_the_defect": "most", "chemical_potentials_from_elements_at_0_K_eV": {"O": -3.0, "P": -0.15}, "in_equilibrium_with": ["solid FeP₄ from the Materials Project", "solid MoP₄ from the Materials Project", "solid MoP₂ from the Materials Project", "solid FeP₃O₉ from the Materials Project"]}, "unpaired_electrons": {"+1": 0, "0": 1}}, "structure": {"cell": {"a": 13.734, "b": 5.676, "c": 11.102}, "sites": [["Mo", "4c", 0, 0.1001, 0.25], ["Fe", "8d", 0.1505, 0.3961, 0.5417], ["P", "8d", 0.0081, 0.2461, 0.6012], ["P", "8d", 0.0872, 0.4381, 0.3559], ["P", "8d", 0.0917, 0.235, 0.0609], ["P", "8d", 0.1686, 0.016, 0.8044], ["P", "8d", 0.1893, 0.3807, 0.7295], ["P", "8d", 0.2025, 0.0315, 0.5002]], "relaxed_in": "r²SCAN", "starting_structure": "a measured one from the Crystallography Open Database"}, "ground_state": {"method": "r²SCAN", "program": "our DFT code", "energy_above_hull_meV_per_atom": 3, "magnetic_order": "none"}, "notes_on_the_results": {"notes": ["Charges from +1 to −1 were calculated, in a supercell of 120 atoms whose images lie 11.4 Å apart. There, at one mean-value k-point, away from Γ, VASP relaxed twelve defect structures with PBEsol, and then, with r²SCAN, the best at each charge that the defect held. A relaxation stops, often at its first step in the second functional, once it is predicted to gain under 4 meV more in the first or 8 meV in the second, and that gain is counted. One that runs out of steps may have up to 50 meV left. The size correction (after Kumagai and Oba) uses a static permittivity of 23 to 24 by axis, from our DFT code's perturbation theory with r²SCAN. That functional gives this crystal a direct gap of only 0.53 eV, so the permittivity is a rough one, from a coarse k-mesh that avoids the points of high symmetry. Of three sites it is on the one that is lowest at a charge of +1, by 0.31 and 0.69 eV in PBEsol. Its other charges were started only there, and on another site its levels may differ. Of the six sites that P has, only three were calculated.", "Aligned by the mean electrostatic potential, HSE06's valence-band top lies 0.47 eV below r²SCAN's, and its conduction-band bottom 0.06 eV above r²SCAN's, whose gap is 0.10 eV with the supercell's settings. Unless it is said below, a deep level stays put while those edges move, so its depth changes by that edge's shift.", "No negative state was found to be stable in the gap (though the crossing (0/−1) lies only 0.24 eV inside the conduction band).", "At a charge of +1, it has 1 P at 1.61 Å and 1 Mo at 2.55 Å, where P had 2 P at 2.23 to 2.27 Å, 1 Fe at 2.25 Å and 1 Mo at 2.55 Å (of which 1 Fe is now 2.47 Å away and 1 P is now 2.86 Å away), and lies 0.5 Å off the site. At a charge of 0, with one unpaired electron and 38% of the atoms' spin on one Fe, one P and one Mo, it has 1 P at 1.61 Å and 1 Mo at 2.56 Å, where P had 2 P at 2.23 to 2.27 Å, 1 Fe at 2.25 Å and 1 Mo at 2.55 Å (of which 1 Fe is now 2.48 Å away and 1 P is now 2.86 Å away), and lies 0.5 Å off the site.", "These energies put the crystal 3 meV per atom above its competing phases of other formulas, which is within the functional's error, so it is taken as level with them, which narrows the chemical potentials' range or fixes them.", "At a charge of −1, where it isn't stable, the last carriers may be the band's own, which only so small a cell holds near the defect. Only the nearest neighbours are listed, so longer bonds may be left out. HSE06 may make the gap of a non-magnetic compound of Fe far too wide, as it does pyrite's by over 1 eV, so levels may lie nearer one edge or both than is given. The edges' error also passes into the formation energies of charged states, and of those with a shallow or localised carrier.", "The remaining notes are on the crystal's structure and ground state.", "In r²SCAN, a gap as narrow as this crystal's is often half the real one, or less."], "on_the_method": {"known_error": "Twenty donors' levels were 0.15 eV from measured ones on average, but the seven deeper than 0.1 eV were 0.4 off and the worst 1.4; formation energies were 0.5 eV off for Schottky and Frenkel pairs, nearly all in halides, and a like calculation of neutral oxygen vacancies was 0.8 eV off."}}, "run_times": {"this_property": ["Our DFT code, r²SCAN single point (60 atoms, 12 k-points): 29 s on 4 vCPUs (AMD EPYC).", "Our DFT code, HSE06 single point with band energies (60 atoms, 8 k-points, bands at 2 k-points): 6.2 min on 32 vCPUs (AMD EPYC).", "Our DFT code, r²SCAN single point with band energies (60 atoms, 45 k-points, bands at 4 k-points): 18 s on 16 vCPUs (AMD EPYC).", "Our DFT code, r²SCAN DFPT permittivity and Born charges with their ground state (60 atoms, 12 k-points): 30 min on 16 vCPUs (AMD EPYC).", "Our DFT code, r²SCAN DFPT Γ-point phonons with their ground state (60 atoms, 12 k-points): 11 h on 16 vCPUs (AMD EPYC).", "pydefect, finite-size charge corrections, 12 runs: 2 to 4 s each on 4 vCPUs (AMD EPYC), summing to 38 s.", "Its runs, timed or not, include those on the perfect crystal, and any on an element, but not those behind its hull of competing phases."]}}